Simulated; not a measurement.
{"material": "amorphous Co₅₉B₃₅Sc₆", "nominal_atomic_percent": {"B": 35.0, "Co": 59.0, "Sc": 6.0}, "how_its_cells_were_made": "The learned potential PET-OMat-S 1.0 cooled 4 melts of about 100 atoms (starting temperature 2400 to 2600 K) at 65 to 71 K/ps, with its pressure corrected to DFT's, to 45% of their starting temperature, and then to 300 K in a few ps. VASP, in r²SCAN at one k-point, with collinear spin from a ferromagnetic start, then relaxed each glass's atoms and volume at 0 K. So fast a quench leaves more disorder than a real glass has, and the composition may really crystallise or unmix.", "cell": "Number 2 of 4. One cell's values scatter about the glass's.", "atoms_in_the_cell": {"B": 35, "Co": 59, "Sc": 6}, "structure": {"method": "A learned potential's quench, relaxed in r²SCAN by VASP.", "cubic_cell_side_angstrom": 9.813, "positions_angstrom": {"B": [[7.97, 0.27, 6.09], [9.22, 9.02, 1.64], [7.36, 3.45, 0.13], [1.48, 9.74, 8.12], [8.18, 1.5, 3.23], [4.42, 3.97, 5.66], [5.74, 8.15, 7.09], [8.06, 0.58, 9.1], [5.22, 5.97, 4.09], [0.76, 5.87, 1.11], [6.64, 3.58, 3.36], [4.22, 1.71, 3.61], [7.9, 7.41, 2.35], [6.88, 3.35, 6.52], [4.05, 0.84, 5.63], [2.28, 1.38, 0.93], [1.11, 9.41, 4.44], [8.62, 2.84, 6.93], [1.11, 8.3, 1.44], [5.99, 9.76, 1.74], [4.55, 6.98, 0.82], [6.36, 4.94, 6.9], [5.43, 5.46, 8.21], [0.54, 6.42, 4.39], [3.79, 3.99, 1.63], [3.11, 6.85, 6.27], [1.32, 1.36, 4.23], [2.7, 4.55, 2.94], [0.41, 4.23, 2.06], [8.56, 7.5, 8.8], [6.15, 8.21, 8.84], [7.12, 0.58, 4.53], [1.89, 2.68, 6.95], [8.85, 5.84, 8.14], [1.48, 4.1, 5.99]], "Co": [[5.99, 0.12, 6.15], [6.23, 4.53, 5.02], [0.81, 6.32, 8.75], [1.76, 1.81, 8.71], [3.72, 2.6, 0.11], [7.76, 4.24, 8.12], [4.1, 0.79, 1.76], [1.99, 7.76, 4.81], [9.22, 0.48, 4.61], [3.98, 8.67, 6.13], [2.33, 9.41, 0.16], [2.56, 6.98, 0.35], [9.13, 5.74, 2.8], [4.53, 7.18, 8.45], [1.25, 6.0, 6.28], [1.07, 0.35, 2.31], [3.91, 2.49, 7.13], [1.99, 0.64, 6.28], [2.52, 2.54, 2.56], [2.03, 4.47, 0.68], [7.08, 6.66, 7.63], [0.04, 2.52, 3.22], [5.42, 2.25, 5.22], [2.93, 0.21, 4.0], [6.35, 1.48, 0.22], [9.74, 9.14, 9.31], [4.89, 8.8, 0.45], [8.85, 2.38, 9.11], [7.39, 8.85, 0.46], [7.6, 9.05, 7.76], [7.77, 2.51, 4.92], [6.81, 5.52, 2.93], [7.59, 9.38, 2.85], [1.07, 4.47, 4.09], [2.26, 7.93, 7.8], [4.15, 5.86, 2.38], [3.18, 8.38, 2.24], [9.73, 8.08, 3.39], [1.77, 6.42, 2.71], [7.02, 1.67, 7.58], [6.26, 1.74, 2.78], [3.2, 5.34, 4.82], [0.34, 2.53, 5.62], [4.36, 5.16, 0.06], [8.59, 1.11, 1.3], [8.1, 3.52, 2.02], [9.5, 0.96, 7.33], [9.27, 4.67, 0.2], [5.04, 6.25, 6.22], [2.81, 2.71, 5.03], [5.26, 9.68, 3.88], [5.54, 3.43, 8.56], [4.56, 3.69, 3.48], [5.75, 3.61, 1.32], [9.26, 7.21, 0.85], [5.85, 7.66, 2.4], [0.63, 2.55, 0.92], [4.16, 7.59, 4.17], [0.42, 3.97, 7.77]], "Sc": [[8.71, 4.95, 5.59], [9.76, 8.21, 6.54], [7.03, 7.78, 4.89], [3.04, 4.8, 7.81], [6.9, 5.98, 0.38], [4.3, 0.35, 8.32]]}}, "density": {"method": "The volume that VASP's r²SCAN gave after the learned potential's quench.", "known_error": "Against 31 measured amorphous metals it was 3% high on average, and its root-mean-square error in a change was 9%.", "g_per_cm3": 7.25}}